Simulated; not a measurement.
{"formula": "Sr6MgAu", "space_group": "Amm2", "property": "Mössbauer parameters", "of": {"nucleus": "197Au"}, "method": {"name": "r²SCAN", "program": "dft", "known_error": "Those of linear gold(I) were 11 to 38% too small, and those of square-planar gold(III) up to 1.9 mm/s off, most of all where the measured one is near zero. These runs use the DFT code's usual PAW data, as the ground state did."}, "notes": ["The hyperfine field rests on the calculated magnetic order, leaves out its orbital and dipolar parts, which can be as large, and isn't given as a value. It has hardly been tested at this nucleus, and may be several times off.", "Spin–orbit coupling is left out, which can move the gradients at and beside Au. In our tests it moved some heavy elements' by next to nothing, and Bi's in Bi₂Se₃ by over half.", "The gradients are those of the magnetic state, whose order, uneven filling of the orbitals or slight distortion can give a site a gradient or an asymmetry that the structure's symmetry forbids.", "The line was fitted to shifts from −1.47 to +2.45 mm/s, so one outside that range may be further off.", "The remaining notes are on the crystal's structure and ground state.", "r²SCAN can give a metal moments that are too large, or that the real one lacks, and can choose the wrong order."], "caution": "The crystal's structure or ground state is in some doubt; see the notes after the results.", "structure": {"cell": {"a": 4.397, "b": 12.142, "c": 13.872}, "sites": [["Sr", "2a", 0, 0, 0], ["Sr", "2b", 0.5, 0, 0.2564], ["Sr", "4d", 0, 0.1653, 0.7213], ["Sr", "4e", 0.5, 0.2226, 0.4773], ["Mg", "2a", 0, 0, 0.4893], ["Au", "2b", 0.5, 0, 0.6088]], "relaxed_in": "r²SCAN", "starting_structure": "a calculated one from the Alexandria database"}, "values": {"sites": {"Au": {"isomer_shift_mm_per_s": null, "quadrupole_splitting_mm_per_s": 1.25, "Vzz_1e21_V_per_m2": 11.8, "asymmetry": 0.0, "Vzz_axis": "along b", "contact_hyperfine_field_T": null}}}, "ground_state": {"method": "r²SCAN", "program": "dft", "energy_above_hull_meV_per_atom": null, "magnetic_order": "ferromagnetic", "kind_of_order_is_decided_in_this_method": false}, "notes_on_the_results": {"notes": ["The parameters are for atoms at rest. Velocities are for the γ ray of 77.3 keV. The splitting has the sign of eQVzz, for the ground level's tabulated quadrupole moment Q of +547 mb (Stone, IAEA, INDC(NDS)-0833, 2021).", "At Au the isomer shift comes out as +6.69 mm/s.", "At Au the calculation gives a contact hyperfine field of −47.9 T, counted as positive along the crystal's net spin moment.", "The isomer shift is against a source in Pt, from the density at the nucleus by a straight line that is fitted to the measured shifts of 12 sites. It misses those by nearly a fifth of their range, so the shift isn't given as a value.", "The remaining notes are on the crystal's structure and ground state.", "The magnetic order is undecided, since no order with opposed spins was tried.", "We don't give the energy above the hull, which is in doubt."]}, "run_times": {"this_property": ["r²SCAN single point with electric field gradients (8 atoms, 1,078 k-points, spin-polarised): 8.9 min on 16 vCPUs (Intel Xeon).", "r²SCAN single point with electric field gradients on a coarser k-mesh as a check (8 atoms, 528 k-points, spin-polarised): 21 min on 4 vCPUs (Intel Xeon).", "Together these used 3.8 vCPU-hours."]}}